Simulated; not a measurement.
{"formula": "BaMo2O5(SeO3)2", "space_group": "Cmc2_1", "property": "elastic stiffness", "method": {"name": "r²SCAN, from the stresses under strains of about 1% with the atoms relaxed, at 0 K", "program": "dft", "known_error": "In our tests of r²SCAN on semiconductors and insulators without moments, the bulk modulus was typically 6% from the measured one (167 crystals), and the shear modulus 4%, mostly too high (57)."}, "notes": ["The constants are the independent ones, in Voigt's notation, with x along a and y in the plane of a and b.", "The first three moduli are a polycrystal's, as Hill's means of Reuss's and Voigt's bounds, and they give the sound speeds and the Debye temperature. The hydrostatic bulk modulus is a single crystal's, in the limit of zero pressure. The minimum conductivity is Cahill's estimate of what vibrations alone would carry in the same solid fully disordered, at high temperature, and isn't the crystal's.", "An elastically stable crystal can still have unstable vibrations.", "The remaining notes are on the crystal's structure and ground state.", "The gap in r²SCAN is typically 20 to 30% too narrow, by our tests."], "structure": {"cell": {"a": 15.847, "b": 7.99, "c": 7.847}, "sites": [["Ba", "4a", 0, 0.2281, 0], ["Mo", "8b", 0.1082, 0.2661, 0.4886], ["Se", "8b", 0.2087, 0.0849, 0.1384], ["O", "4a", 0, 0.184, 0.4106], ["O", "8b", 0.0897, 0.2422, 0.7026], ["O", "8b", 0.0915, 0.4757, 0.4582], ["O", "8b", 0.1409, 0.2263, 0.2258], ["O", "8b", 0.1424, 0.0066, 0.9886], ["O", "8b", 0.2354, 0.2784, 0.5095]], "relaxed_in": "r²SCAN", "starting_structure": "a calculated one from the Materials Project"}, "values": {"bulk_modulus_GPa": 53.6, "shear_modulus_GPa": 27.8, "young_modulus_GPa": 71.0, "poisson_ratio": 0.28, "elastically_stable": true, "elastic_constants_GPa": {"C11": 146, "C12": 49.2, "C13": 49.5, "C22": 64.9, "C23": 29.0, "C33": 68.7, "C44": 24.5, "C55": 39.7, "C66": 31.1}, "density_g_per_cm3": 4.43, "hydrostatic_bulk_modulus_GPa": 47.8, "bulk_modulus_bounds_GPa": [47.8, 59.5], "shear_modulus_bounds_GPa": [26.3, 29.2], "universal_anisotropy_index": 0.79, "bulk_over_shear_modulus": 1.93, "young_moduli_along_x_y_z_GPa": [95.3, 45.4, 48.8], "linear_compressibilities_along_x_y_z_per_TPa": [-0.33, 11.1, 10.1], "longitudinal_sound_speed_km_per_s": 4.52, "transverse_sound_speed_km_per_s": 2.5, "mean_sound_speed_km_per_s": 2.79, "debye_temperature_K": 333, "minimum_lattice_thermal_conductivity_W_per_m_K": 0.85}, "ground_state": {"method": "r²SCAN", "program": "dft", "energy_above_hull_meV_per_atom": 0, "magnetic_order": "none"}, "run_times": {"this_property": ["r²SCAN relaxation in a fixed cell for the elastic constants, 7 runs (32 atoms, 36 k-points): from 23 s (2 steps) to 1.7 min (8 steps) on 16 vCPUs (AMD EPYC), summing to 8.4 min."]}}